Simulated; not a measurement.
{"formula": "CoPdCu", "space_group": "P4/nmm", "property": "relaxed structure and formation energy", "method": {"name": "r²SCAN", "program": "dft", "known_error": "On magnetic metals in our tests, it missed measured formation enthalpies by 0.08 eV per atom and volumes by 2% on average. Its competing phases and elements may have used any of our builds. Put on one zero, their energies agreed within 0.13 meV per atom in nine of ten, but about one magnetic run in fifty ended in another state."}, "notes": ["A learned potential took the relaxation's first steps, and DFT finished it. No distortion of lower symmetry was looked for, except any that an order of spins or orbitals brings, so the crystal may be unstable against one.", "The hull is built from a list of measured and predicted phases of these elements, in the same method. Most of those were relaxed by a learned potential and then loosely by DFT, which in a few left the potential's cell as it was.", "In our tests the cohesive energies of 22 transition metals missed by 0.4 eV per atom on average, and a compound carries its elements' errors in proportion.", "The states at the Fermi level are averaged over about 0.1 eV.", "The formation energy is relative to ferromagnetic fcc Co (lower in r²SCAN than its usual form), fcc Pd (ferromagnetic in r²SCAN, unlike the real metal; the moments lower that metal by about 10 meV per Pd atom) and fcc Cu.", "Our list of phases has no other structure of this formula, so none was compared.", "r²SCAN puts the magnetic metals Cr, Fe and Co too low in energy beside many of their compounds, so one that has been made can seem unstable, most of all where that element is among its competing phases. In our tests, the formation energies of CoSb, Co₂P, Zr₂Co, HfCo₂, FeGe, FeSi and Cr₃Si lay about 0.1 to 0.2 eV per atom above measured ones, but those of Pt's alloys with Cr or Fe (CrPt₃, FePt, FePt₃ and Fe₃Pt) lay about as far below.", "r²SCAN can give a metal moments that are too large, or that the real one lacks, and can choose the wrong order."], "caution": "Some of these results are doubtful; see the notes after them.", "structure": {"origin_choice": 2, "cell": {"a": 2.899, "c": 9.005}, "sites": [["Co", "2c", 0.25, 0.25, 0.0661], ["Pd", "2c", 0.25, 0.25, 0.7521], ["Cu", "2c", 0.25, 0.25, 0.4264]], "relaxed_in": "r²SCAN", "before_relaxation": {"source": "a calculated one from the Alexandria database", "space_group": "P2_1/m", "cell": {"a": 2.706, "b": 3.483, "c": 8.253, "beta": 90.5}, "sites": [["Co", "2e", 0.2364, 0.25, 0.0669], ["Pd", "2e", 0.2567, 0.25, 0.753], ["Cu", "2e", 0.2484, 0.25, 0.4232]]}}, "values": {"formation_energy_eV_per_atom": -0.017, "energy_above_hull_meV_per_atom": 65, "cohesive_energy_eV_per_atom": 4.26, "band_gap_eV": 0.0, "states_at_fermi_level_per_eV_per_atom": 0.68, "unenhanced_sommerfeld_coefficient_mJ_per_K2_per_mol_of_atoms": 1.61, "density_g_per_cm3": 10.05, "volume_Å3_per_atom": 12.61, "magnetic_order": "ferromagnetic", "kind_of_order_is_decided_in_this_method": true, "net_moment_μB_per_formula_unit": 2.16, "dimensions_of_bonding": 3, "is_polar": false, "nearest_neighbours_Å": {"Co–Co": 2.37, "Cu–Cu": 2.44, "Pd–Cu": 2.6}, "neighbours": {"Co": "4 Co at 2.37 Å and 5 Pd (4 at 2.62 and 1 at 2.83 Å)", "Pd": "5 Cu (4 at 2.60 and 1 at 2.93 Å), 5 Co (4 at 2.62 and 1 at 2.83 Å) and 4 Pd at 2.90 Å", "Cu": "8 Cu (4 at 2.44 and 4 at 2.90 Å) and 5 Pd (4 at 2.60 and 1 at 2.93 Å)"}, "shortest_distances_of_other_pairs_Å": {"Co–Cu": 3.24}, "lowest_mixture_of_other_formulas": [{"formula": "PdCu", "space_group": "Pm-3m", "share_of_atoms": 0.667, "formation_energy_eV_per_atom": -0.124, "structure_is_from": "the Materials Project"}, {"formula": "Co", "share_of_atoms": 0.333}], "energy_above_that_mixture_meV_per_atom": 65}, "notes_on_the_results": {"notes": ["The crystal's relaxation moved far from the starting structure.", "The crystal's relaxation began in space group P2_1/m with 6 atoms in the primitive cell, and ended within 0.03 Å of the higher symmetry of space group P4/nmm."]}, "run_times": {"relaxation_and_ground_state": ["The learned potential PET-OMat, first guess at the structure, which DFT may not use (6 atoms): 16 s on 4 vCPUs (Intel Xeon).", "r²SCAN single point, 12 runs: from 6 s (6 atoms, 588 k-points, light settings) to 58 s (6 atoms, 576 k-points, spin-polarised, light settings) on 4 vCPUs, summing to 4.5 min.", "r²SCAN single point, 7 runs (spin-polarised, light settings): from 12 s (12 atoms, 294 k-points) to 35 s (24 atoms, 192 k-points) on 16 vCPUs (AMD EPYC), summing to 2.5 min.", "r²SCAN relaxation, 6 runs (spin-polarised): from 12 s (6 atoms, 486 k-points, 6 steps) to 3.0 min (24 atoms, 160 k-points, 9 steps) on 16 vCPUs (AMD EPYC), summing to 6.0 min.", "r²SCAN single point (24 atoms, 150 k-points, spin-polarised, light settings): 44 s on 16 vCPUs (AMD EPYC).", "r²SCAN single point with band energies (6 atoms, 1,152 k-points, bands at 256 k-points, spin-polarised): 15 s on 16 vCPUs (Intel Xeon).", "Together these used 2.8 vCPU-hours."]}}